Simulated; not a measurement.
{"formula": "ErTl", "space_group": "Pm-3m", "property": "relaxed structure and formation energy", "method": {"name": "r²SCAN", "program": "our DFT code", "known_error": "On compounds of trivalent lanthanides with 4f in the core in our tests, it missed measured volumes by 1.5% and five formation enthalpies by 0.1 eV per atom on average. Its competing phases and elements may have used one too. Put on one zero, their energies agreed within 0.13 meV per atom in nine of ten, but about one magnetic run in fifty ended in another state."}, "notes": ["A learned potential took the relaxation's first steps, and DFT finished it. No distortion of lower symmetry was looked for, except any that an order of spins or orbitals brings, so the crystal may be unstable against one.", "The values with spin–orbit coupling rest on a further run, with no atom moved. All the others leave it out. In our tests on six compounds, our DFT code and VASP differed by 0.01 eV per atom on average in the coupling's effect on the formation energy. The coupling's change in the states at the Fermi level is from a coarse mesh of k-points, which in our tests left it up to 0.06 per eV per atom off.", "The hull is built from a list of measured and predicted phases of these elements, in the same method. Most of those were relaxed by a learned potential and then loosely by DFT, which in a few left the potential's cell as it was.", "The states at the Fermi level are averaged over about 0.1 eV.", "A real form can lie above another if it is made at high pressure or temperature. DFT can also misrank two forms, as r²SCAN puts rutile above anatase, and hcp Co above bcc.", "Er is calculated as trivalent, with its 4f electrons held in the core, so their moment and levels are left out. Its PAW file is pslibrary's, regenerated with an added f projector that was set by agreement with VASP.", "Its values with spin–orbit coupling are our DFT code's without it, plus the changes that VASP finds in r²SCAN, since our DFT code can't add it with our PAW files that hold 4f electrons in the core."], "values": {"formation_energy_eV_per_atom": -0.402, "energy_above_hull_meV_per_atom": 21, "band_gap_eV": 0.0, "states_at_fermi_level_per_eV_per_atom": 0.72, "unenhanced_sommerfeld_coefficient_mJ_per_K2_per_mol_of_atoms": 1.69, "density_g_per_cm3": 11.81, "volume_Å3_per_atom": 26.13, "magnetic_order_without_4f_moments": "none", "formation_energy_with_spin_orbit_eV_per_atom": -0.446, "band_gap_with_spin_orbit_eV": 0.0, "states_at_fermi_level_with_spin_orbit_per_eV_per_atom": 0.72, "dimensions_of_bonding": 3, "is_polar": false, "nearest_neighbours_Å": {"Er–Tl": 3.24}, "neighbours": {"Er": "8 Tl at 3.24 Å and 6 Er at 3.74 Å", "Tl": "8 Er at 3.24 Å and 6 Tl at 3.74 Å"}, "lowest_mixture_of_other_formulas": [{"formula": "Er3Tl2", "space_group": "I4/mcm", "share_of_atoms": 0.556, "formation_energy_eV_per_atom": -0.456, "structure_is_by_analogy": true}, {"formula": "Er3Tl5", "space_group": "Pnma", "share_of_atoms": 0.444, "formation_energy_eV_per_atom": -0.356, "structure_is_by_analogy": true}], "energy_above_that_mixture_meV_per_atom": 9}, "measured": ["Measured at an unlisted temperature: a = 3.704 Å (Moriarty et al., Acta Crystallographica 19, 285, 1965; COD 2310307). The relaxed volume is 2.9% larger.", "Measured: volume 25.64 Å³/atom (diffraction).", "Measured: volume 25.41 Å³/atom (diffraction)."], "structure": {"cell": {"a": 3.739}, "sites": [["Er", "1a", 0, 0, 0], ["Tl", "1b", 0.5, 0.5, 0.5]], "relaxed_in": "r²SCAN", "before_relaxation": {"source": "a measured one from the Crystallography Open Database", "space_group": "Pm-3m", "cell": {"a": 3.704}, "sites": [["Er", "1a", 0, 0, 0], ["Tl", "1b", 0.5, 0.5, 0.5]]}}, "notes_on_the_results": {"notes": ["The formation energy is relative to hcp Er (with weak ferromagnetic 5d moments in r²SCAN; another order or stacking of that metal may lie slightly lower) and hcp Tl.", "The crystal lies 21 meV per atom above another structure of this formula, one built by analogy with a form of ErGa, in space group Cmcm. That structure has a formation energy of −0.423 eV per atom and 27.4 Å³ per atom, and is listed with 4 atoms in its primitive cell. On its own mesh of k-points, that structure's gap is zero in r²SCAN.", "The relaxed crystal is itself among the listed phases, one from the Materials Project, and the Materials Project or the COD lists a sample in its space group.", "Formation energies here have false steps from one lanthanide to the next. The energy above the hull mostly cancels these steps. These calculations overstate the lanthanides' contraction. In our r²SCAN tests against measured cells, insulators' volumes were typically 2% too large with Pr or Nd and 1 to 2% too small with Dy to Tm, against 0.5% too large with Y, La or Lu.", "No lower state came from starting with parallel or opposed spins. The first, coarse run had moments, which died in the relaxation.", "In r²SCAN the crystal came out without moments, but a metal with much Er can have a lower state with weak 5d moments, as the element has. Its formation energy, and any height above the hull, would then be slightly too high."]}, "run_times": {"relaxation_and_ground_state": ["Our DFT code, r²SCAN single point, 9 runs: from 5 s (2 atoms, 11×11×11 k-mesh, light settings) to 11 s (4 atoms, 512 k-points, spin-polarised, light settings) on 4 vCPUs (AMD EPYC), summing to 69 s.", "Our DFT code, r²SCAN relaxation, 3 runs (2 atoms, 4 steps): from 12 s (4,394 k-points) to 17 s (13×13×13 k-mesh, spin-polarised) on 4 vCPUs (AMD EPYC), summing to 45 s.", "Our DFT code, r²SCAN single point with band energies (2 atoms, 864 k-points, bands at 146 k-points): 6 s on 4 vCPUs (AMD EPYC)."]}}